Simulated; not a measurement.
{"formula": "Zr2AuB2", "space_group": "Cmmm", "property": "relaxed structure and formation energy", "method": {"name": "r²SCAN", "program": "our DFT code", "known_error": "On alloys and other crystals with few anions or none in our tests, it missed measured formation enthalpies by 0.05 eV per atom and volumes by 1.5% on average. Its competing phases and elements may have used any of our builds. Put on one zero, their energies agreed within 0.13 meV per atom in nine of ten, but about one magnetic run in fifty ended in another state."}, "notes": ["A learned potential took the relaxation's first steps, and DFT finished it. No distortion of lower symmetry was looked for, except any that an order of spins or orbitals brings, so the crystal may be unstable against one.", "The values with spin–orbit coupling rest on a further run, with no atom moved. All the others leave it out. In our tests on six compounds, our DFT code and VASP differed by 0.01 eV per atom on average in the coupling's effect on the formation energy.", "The hull is built from a list of measured and predicted phases of these elements, in the same method. Most of those were relaxed by a learned potential and then loosely by DFT, which in a few left the potential's cell as it was.", "In our tests the cohesive energies of 22 transition metals missed by 0.4 eV per atom on average, and a compound carries its elements' errors in proportion.", "The states at the Fermi level are averaged over about 0.1 eV.", "The formation energy is relative to ω-Zr (lower in r²SCAN than its usual form), fcc Au and α-rhombohedral B.", "Our list of phases has no other structure of this formula, so none was compared."], "values": {"formation_energy_eV_per_atom": -0.816, "energy_above_hull_meV_per_atom": 61, "cohesive_energy_eV_per_atom": 6.25, "band_gap_eV": 0.0, "states_at_fermi_level_per_eV_per_atom": 0.48, "unenhanced_sommerfeld_coefficient_mJ_per_K2_per_mol_of_atoms": 1.12, "density_g_per_cm3": 9.32, "volume_Å3_per_atom": 14.29, "magnetic_order": "none", "formation_energy_with_spin_orbit_eV_per_atom": -0.827, "band_gap_with_spin_orbit_eV": 0.0, "states_at_fermi_level_with_spin_orbit_per_eV_per_atom": 0.49, "dimensions_of_bonding": 3, "is_polar": false, "nearest_neighbours_Å": {"B–B": 1.72, "Zr–B": 2.46, "Au–B": 2.99}, "neighbours": {"Zr": "6 B (2 at 2.46 and 4 at 2.55 Å), 4 Au at 3.01 Å and 6 Zr (2 at 3.14, 2 at 3.24 and 2 at 3.40 Å)", "Au": "2 B at 2.99 Å, 8 Zr at 3.01 Å and 4 Au (2 at 3.14 and 2 at 3.40 Å)", "B": "2 B at 1.72 Å (131° apart), 6 Zr (2 at 2.46 and 4 at 2.55 Å) and 1 Au at 2.99 Å"}, "lowest_mixture_of_other_formulas": [{"formula": "ZrB2", "space_group": "P6/mmm", "share_of_atoms": 0.6, "formation_energy_eV_per_atom": -1.063, "structure_is_from": "the Materials Project"}, {"formula": "ZrAu", "space_group": "P4/nmm", "share_of_atoms": 0.4, "formation_energy_eV_per_atom": -0.599, "structure_is_by_analogy": true}], "energy_above_that_mixture_meV_per_atom": 61}, "structure": {"cell": {"a": 3.137, "b": 13.391, "c": 3.402}, "sites": [["Zr", "4i", 0, 0.1441, 0], ["Au", "2c", 0.5, 0, 0.5], ["B", "4j", 0, 0.2767, 0.5]], "relaxed_in": "r²SCAN", "before_relaxation": {"source": "a calculated one from the Open Quantum Materials Database", "space_group": "Cmmm", "cell": {"a": 3.132, "b": 13.635, "c": 3.385}, "sites": [["Zr", "4i", 0, 0.145, 0], ["Au", "2c", 0.5, 0, 0.5], ["B", "4j", 0, 0.2763, 0.5]]}}, "notes_on_the_results": {"notes": ["No lower state came from starting with parallel or opposed spins."]}, "run_times": {"relaxation_and_ground_state": ["The learned potential PET-MAD, first guess at the structure, which DFT may not use (5 atoms): 11 s on 4 vCPUs (Intel Xeon).", "Our DFT code, r²SCAN single point, 10 runs: from 5 s (5 atoms, 189 k-points, spin-polarised) to 31 s (10 atoms, 288 k-points, spin-polarised, light settings) on 4 vCPUs, summing to 2.4 min.", "Our DFT code, r²SCAN single point, 2 runs (10 atoms, spin-polarised, light settings): 8 s (280 k-points) and 12 s (288 k-points) on 16 vCPUs (AMD EPYC).", "Our DFT code, r²SCAN relaxation (5 atoms, 540 k-points, 8 steps): 17 s on 4 vCPUs (AMD EPYC).", "Our DFT code, r²SCAN relaxation (5 atoms, 1,296 k-points, 5 steps): 8 s on 16 vCPUs (AMD EPYC).", "Our DFT code, r²SCAN single point with band energies (5 atoms, 640 k-points, bands at 506 k-points): 12 s on 4 vCPUs (AMD EPYC).", "Our DFT code, r²SCAN single point with density of states (5 atoms, 324 k-points, 2,592-point k-mesh for the density of states): 11 s on 4 vCPUs (AMD EPYC).", "Our DFT code, r²SCAN+SOC single point with density of states (5 atoms, 324 k-points, 2,592-point k-mesh for the density of states): 15 s on 16 vCPUs (AMD EPYC).", "Together these used 24 vCPU-minutes."]}}